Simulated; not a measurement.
{"formula": "CaCu2AlS4", "space_group": "I-42m", "property": "plasma frequency and Fermi velocity", "method": {"name": "r²SCAN", "program": "The DFT code and BoltzTraP2 26.3.1", "known_error": "In our tests on 28 metals, its plasma frequencies missed the measured ones by 13% in the median and were mostly too high, most of all in the magnets Fe and FeSn, at 1.7 and 2.6 times the measured."}, "notes": ["BoltzTraP2 interpolated the bands from 189 irreducible k-points. The sums over the Fermi surface are at 300 K, without spin–orbit coupling. The plasma frequency is Drude's, unscreened. All electrons are taken to have one mean free path λ, which isn't calculated. Correlations that make electrons heavier are left out.", "These are the figures of the magnetic order that is given, and can change much with that order."], "caution": "The crystal's structure or ground state is in some doubt; see the notes after the results.", "values": {"plasma_frequency_eV": 1.62, "rms_fermi_velocity_1e5_m_per_s": 2.38, "resistivity_times_mean_free_path_1e-16_ohm_m2": 46.9, "lowest_plasma_frequency_eV": 0.65, "highest_plasma_frequency_eV": 1.93, "resistivity_times_mean_free_path_along_best_axis_1e-16_ohm_m2": 33.1, "resistivity_times_mean_free_path_along_worst_axis_1e-16_ohm_m2": 277}, "structure": {"cell": {"a": 6.311, "c": 7.541}, "sites": [["Ca", "2a", 0, 0, 0], ["Cu", "4d", 0, 0.5, 0.25], ["Al", "2b", 0, 0, 0.5], ["S", "8i", 0.2066, 0.2066, 0.3305]], "relaxed_in": "r²SCAN", "starting_structure": "a calculated one from the Alexandria database"}, "ground_state": {"method": "r²SCAN", "program": "dft", "energy_above_hull_meV_per_atom": 89, "magnetic_order": "antiferromagnetic", "kind_of_order_is_decided_in_this_method": false}, "notes_on_the_results": {"notes": ["The plasma frequency is 1.93 eV in the ab plane and 0.65 along c, with a root mean square of 1.62. On their own k-mesh, these sums have 0.33 states per eV and atom at the Fermi level.", "The resistivity times λ is 33.1 × 10⁻¹⁶ Ω m² in the ab plane and 277 along c, with a harmonic mean of 46.9.", "The remaining notes are on the crystal's structure and ground state.", "The magnetic order is undecided, since the lowest states are too close to rank with confidence. Only some starts reach its moments, and DFT often gives such a metal moments that the real one lacks, so this one's may not be real."]}, "run_times": {"this_property": ["r²SCAN single point with band energies, 5 runs (16 atoms, 288 k-points, spin-polarised): from 23 s (bands at 39 k-points) to 83 s (bands at 320 k-points) on 16 vCPUs (AMD EPYC), summing to 3.9 min.", "BoltzTraP2, band interpolation and Boltzmann transport, 3 runs (16 atoms, 8 bands): from 2 s (39 irreducible k-points) to 3 s (189 irreducible k-points) on 4 vCPUs (AMD EPYC), summing to 8 s.", "Together these used 63 vCPU-minutes."]}}